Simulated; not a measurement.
{"material": "amorphous Si₅₆Al₄₄ oxide", "nominal_atomic_percent": {"Al": 15.83, "O": 64.03, "Si": 20.14}, "how_its_cells_were_made": "The learned potential PET-MAD-S 1.6 cooled 6 melts of about 101 atoms (starting temperature 3900 to 4300 K) at 86 to 95 K/ps, with its pressure corrected to DFT's, to 45% of their starting temperature, and then to 300 K in a few ps. VASP, in r²SCAN+rVV10 without spin, then relaxed each glass's atoms and volume at 0 K. Springs kept the hot anions from pairing. So fast a quench leaves more disorder than a real glass has, and the composition may really crystallise or unmix.", "cell": "Number 3 of 6. One cell's values scatter about the glass's.", "atoms_in_the_cell": {"Al": 16, "O": 66, "Si": 21}, "structure": {"method": "A learned potential's quench, last relaxed in r²SCAN+rVV10 by our DFT code.", "cubic_cell_side_angstrom": 11.434, "positions_angstrom": {"Al": [[9.24, 9.81, 6.05], [4.05, 1.9, 8.56], [5.81, 4.57, 3.95], [10.94, 5.58, 4.95], [7.77, 1.81, 4.5], [8.22, 3.96, 5.88], [2.47, 8.84, 1.87], [5.32, 7.43, 4.7], [1.76, 5.51, 1.39], [10.66, 10.17, 3.87], [8.84, 4.22, 3.02], [4.79, 4.46, 1.14], [7.15, 10.13, 4.44], [5.18, 7.14, 8.54], [6.74, 6.49, 2.15], [8.13, 6.92, 9.54]], "O": [[2.09, 4.45, 2.7], [2.81, 4.35, 6.92], [10.2, 0.29, 10.49], [8.92, 9.8, 4.27], [11.17, 8.69, 7.96], [1.15, 2.25, 6.71], [8.61, 2.18, 6.1], [10.15, 7.75, 1.19], [6.93, 3.09, 9.39], [9.43, 11.27, 6.9], [7.29, 9.68, 6.22], [5.69, 9.17, 4.01], [0.71, 11.12, 7.39], [9.01, 8.16, 6.78], [4.17, 0.66, 0.59], [6.94, 7.71, 8.3], [4.42, 8.49, 7.8], [8.13, 7.91, 10.88], [7.66, 0.76, 10.75], [10.94, 6.49, 6.41], [10.98, 6.49, 3.45], [2.98, 0.78, 7.91], [3.36, 2.52, 10.06], [4.99, 4.82, 5.47], [5.26, 5.29, 8.05], [0.13, 9.1, 2.89], [2.75, 1.84, 2.34], [3.37, 5.49, 0.58], [3.96, 10.12, 5.65], [0.66, 4.35, 5.23], [2.82, 2.91, 4.75], [9.61, 4.41, 1.5], [8.78, 10.03, 0.67], [3.86, 7.46, 5.57], [5.28, 3.07, 0.31], [6.99, 3.39, 4.69], [0.73, 1.52, 9.21], [7.12, 5.57, 9.78], [9.31, 4.76, 4.72], [7.68, 7.92, 2.01], [10.77, 0.4, 3.48], [1.96, 8.86, 6.71], [7.37, 0.88, 8.09], [4.93, 2.89, 7.43], [7.24, 4.87, 2.68], [6.72, 7.16, 5.72], [4.22, 11.3, 3.18], [11.26, 2.49, 1.86], [11.04, 9.67, 5.58], [1.35, 7.28, 1.68], [4.57, 3.8, 2.82], [9.65, 6.65, 8.8], [5.33, 1.16, 9.74], [4.52, 7.01, 10.09], [9.69, 1.98, 8.5], [5.65, 6.04, 0.82], [9.05, 2.43, 3.39], [9.17, 0.97, 1.4], [0.56, 4.75, 0.45], [3.78, 8.13, 0.93], [2.27, 10.58, 1.54], [7.0, 0.36, 4.24], [7.7, 4.61, 7.34], [3.13, 8.89, 3.47], [10.48, 2.91, 10.81], [5.5, 6.35, 3.4]], "Si": [[0.58, 9.61, 6.92], [3.54, 8.75, 6.48], [4.45, 1.9, 11.05], [3.27, 0.35, 1.91], [4.44, 4.32, 6.86], [6.77, 4.52, 8.64], [7.35, 8.15, 6.77], [1.81, 3.5, 5.91], [4.17, 9.94, 4.04], [10.16, 1.52, 2.53], [10.67, 1.69, 9.78], [11.27, 7.61, 2.35], [8.82, 1.19, 7.41], [8.69, 8.41, 0.84], [1.41, 1.07, 7.8], [10.85, 3.68, 0.77], [10.32, 7.36, 7.56], [6.93, 1.48, 9.51], [8.95, 0.09, 0.08], [2.98, 3.22, 3.18], [4.3, 6.85, 0.19]]}}, "density": {"method": "The volume that VASP's r²SCAN+rVV10 gave after the learned potential's quench.", "known_error": "It was 4% from the measured density (root mean square) in 45 oxide glasses and dense films.", "g_per_cm3": 2.31}, "thermal_conductivity": {"method": "Calculated by the harmonic theory of Allen and Feldman, in r²SCAN+rVV10 without spin, by our plane-wave PAW DFT code. That relaxed the cell's atoms again at its volume, to 0.003 eV/Å, and found its force constants by perturbation theory, at 500 eV and Γ. They were interpolated to 4×4×4 wavevectors, with the long-ranged forces of the Born charges. A mode's diffusivity sums its couplings to the others by the heat flux, and we gave that sum's delta function a Gaussian's standard deviation of 1.5 meV, which is four spacings of the lower half of the modes. The modes have Bose–Einstein statistics, and the structure is frozen at every temperature. Anharmonicity, the long free paths of sound waves, any electrons' heat and a film's interfaces are left out.", "known_error": "It usually reads low, and it failed its check on films. For about 55 bulk oxide glasses at room temperature, it gave a median 0.8 of the measured value, and 0.65 to 1.1 for eight in ten. About a quarter of those were measured as diffusivities, which we multiplied by our own heat capacities. For 19 oxide and nitride films the median was 0.8 too, but that range was 0.5 to 1.6, and it predicted the changes between one laboratory's films no better than assuming none. In–Zn and In–Ga–Zn oxides read 0.45 to 0.75, and no oxide of Hf or Zr could be checked. Other temperatures are nearly unchecked, and the cold values can be much lower still, as Si₃N₄'s was at 100 K.", "at_300_k_w_per_m_k": 0.907, "along_x_y_and_z_at_300_k_w_per_m_k": [0.852, 0.927, 0.943], "by_temperature_w_per_m_k": {"100 K": 0.44, "150 K": 0.618, "200 K": 0.744, "250 K": 0.837, "300 K": 0.907, "400 K": 1.0, "500 K": 1.06, "600 K": 1.1}}, "dielectric_response": {"method": "Perturbation theory in r²SCAN+rVV10 by our DFT code, on a shifted 2×2×2 mesh, with the ions' part from the harmonic modes at Γ. One soft mode can dominate that part in a cell.", "known_error": "These weren't themselves checked against measurements. In 356 oxide cells both constants were a median 2% above those of a method in VASP, whose static constant erred by about 25% against measured oxides. That one was 1.6 to 1.8 times too high for five of nine films with much La or Zr, and only 0.4 to 0.6 of the four highest measured constants, those of Nb₂O₅, SrTa₂O₆, LaLuO₃ and a bismuth borate.", "electronic_dielectric_constant": 2.23, "static_dielectric_constant": 4.44, "mean_born_charges_e": {"Al": 2.62, "O": -1.63, "Si": 3.14}}, "run_times": ["r²SCAN+rVV10 relaxation, perturbation theory with a field and Allen–Feldman sums in our DFT code (103 atoms): 488 s on 16 vCPUs (AMD EPYC)."]}